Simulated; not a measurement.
{"formula": "La3InSe6", "space_group": "Cmc2_1", "property": "infrared spectrum", "method": {"name": "r²SCAN+rVV10, from the harmonic vibrations at Γ and the Born charges, with the response to a field in r²SCAN", "program": "dft", "known_error": "In our tests of r²SCAN on 200 measured infrared and Raman lines of 41 crystals, half of the frequencies were within 1.6% and nine in ten within 7%, soft ones worst, but no intensity was compared with a measurement."}, "notes": ["By symmetry, the optical modes are 13A2, seen in Raman spectra alone; and 16A1 + 12B1 + 16B2, seen in both Raman and infrared spectra.", "Only a few kinds of bond are examined in naming a mode's motion, so it may also stretch others.", "The lines are at their harmonic, transverse frequencies. Stability away from Γ wasn't calculated. Intensities are areas, averaged over directions and for a mole of the formula as it's written. A relative one has the largest as 100, and is null where symmetry forbids the line. Brackets give the direction of the field that is absorbed. Only the main shares of the kinetic energy are given.", "The remaining notes are on the crystal's structure and ground state.", "The gap in r²SCAN+rVV10 is typically 20 to 30% too narrow, by our tests."], "caution": "Some of these results are doubtful; see the notes after them.", "structure": {"cell": {"a": 11.665, "b": 14.487, "c": 7.104}, "sites": [["La", "4a", 0, 0.0991, 0], ["La", "8b", 0.1852, 0.4011, 0.0869], ["In", "4a", 0, 0.3006, 0.6232], ["Se", "4a", 0, 0.2793, 0.2651], ["Se", "4a", 0, 0.4656, 0.7785], ["Se", "8b", 0.1617, 0.0293, 0.2925], ["Se", "8b", 0.1713, 0.2331, 0.8114]], "relaxed_in": "r²SCAN+rVV10", "starting_structure": "a calculated one from the Open Quantum Materials Database"}, "values": {"infrared_active_lines": 44, "strongest_line_cm-1": 157, "its_intensity_km_per_mol": 303, "total_intensity_km_per_mol": 2620, "highest_polar_longitudinal_frequency_cm-1": 238, "lines": [{"frequency_cm-1": 48, "symmetry": "A2", "relative_intensity": null, "raman_active": true, "kinetic_energy": "In 46%, Se 39%"}, {"frequency_cm-1": 56, "symmetry": "B1 (∥ a)", "relative_intensity": 0, "raman_active": true, "kinetic_energy": "La 59%, Se 35%"}, {"frequency_cm-1": 56, "symmetry": "A1 (∥ c)", "relative_intensity": 0, "raman_active": true, "kinetic_energy": "Se 49%, La 37%"}, {"frequency_cm-1": 59, "symmetry": "A1 (∥ c)", "relative_intensity": 0, "raman_active": true, "kinetic_energy": "Se 39%, In 37%, La 24%"}, {"frequency_cm-1": 60, "symmetry": "B2 (∥ b)", "relative_intensity": 0, "raman_active": true, "kinetic_energy": "Se 46%, La 34%, In 20%"}, {"frequency_cm-1": 60, "symmetry": "B1 (∥ a)", "relative_intensity": 0, "raman_active": true, "kinetic_energy": "La 35%, Se 33%, In 32%"}, {"frequency_cm-1": 62, "symmetry": "A2", "relative_intensity": null, "raman_active": true, "kinetic_energy": "La 50%, Se 45%"}, {"frequency_cm-1": 65, "symmetry": "A2", "relative_intensity": null, "raman_active": true, "kinetic_energy": "La 58%, Se 41%"}, {"frequency_cm-1": 69, "symmetry": "B2 (∥ b)", "relative_intensity": 2, "raman_active": true, "kinetic_energy": "Se 38%, In 32%, La 30%"}, {"frequency_cm-1": 70, "symmetry": "A1 (∥ c)", "relative_intensity": 1, "raman_active": true, "kinetic_energy": "La 58%, Se 38%"}, {"frequency_cm-1": 75, "symmetry": "B2 (∥ b)", "relative_intensity": 0, "raman_active": true, "kinetic_energy": "La 40%, In 31%, Se 29%"}, {"frequency_cm-1": 75, "symmetry": "B1 (∥ a)", "relative_intensity": 6, "raman_active": true, "kinetic_energy": "La 48%, Se 44%"}, {"frequency_cm-1": 78, "symmetry": "A1 (∥ c)", "relative_intensity": 4, "raman_active": true, "kinetic_energy": "Se 49%, In 26%, La 25%"}, {"frequency_cm-1": 83, "symmetry": "A2", "relative_intensity": null, "raman_active": true, "kinetic_energy": "La 62%, Se 38%"}, {"frequency_cm-1": 86, "symmetry": "B2 (∥ b)", "relative_intensity": 2, "raman_active": true, "kinetic_energy": "La 58%, Se 32%"}, {"frequency_cm-1": 96, "symmetry": "B2 (∥ b)", "relative_intensity": 2, "raman_active": true, "kinetic_energy": "La 57%, Se 43%"}, {"frequency_cm-1": 99, "symmetry": "A2", "relative_intensity": null, "raman_active": true, "kinetic_energy": "La 75%, Se 24%"}, {"frequency_cm-1": 104, "symmetry": "B1 (∥ a)", "relative_intensity": 0, "raman_active": true, "kinetic_energy": "Se 87%", "motion": "turns InSe₄ groups"}, {"frequency_cm-1": 104, "symmetry": "A1 (∥ c)", "relative_intensity": 0, "raman_active": true, "kinetic_energy": "Se 71%, La 25%"}, {"frequency_cm-1": 105, "symmetry": "A1 (∥ c)", "relative_intensity": 7, "raman_active": true, "kinetic_energy": "Se 82%, La 16%", "motion": "turns InSe₄ groups"}, {"frequency_cm-1": 106, "symmetry": "A2", "relative_intensity": null, "raman_active": true, "kinetic_energy": "Se 87%", "motion": "turns InSe₄ groups"}, {"frequency_cm-1": 107, "symmetry": "B1 (∥ a)", "relative_intensity": 6, "raman_active": true, "kinetic_energy": "Se 88%"}, {"frequency_cm-1": 117, "symmetry": "B1 (∥ a)", "relative_intensity": 10, "raman_active": true, "kinetic_energy": "Se 92%"}, {"frequency_cm-1": 117, "symmetry": "A1 (∥ c)", "relative_intensity": 5, "raman_active": true, "kinetic_energy": "La 53%, Se 40%"}, {"frequency_cm-1": 119, "symmetry": "A2", "relative_intensity": null, "raman_active": true, "kinetic_energy": "Se 77%, La 23%", "motion": "turns InSe₄ groups"}, {"frequency_cm-1": 128, "symmetry": "A2", "relative_intensity": null, "raman_active": true, "kinetic_energy": "Se 97%"}, {"frequency_cm-1": 131, "symmetry": "B1 (∥ a)", "relative_intensity": 79, "raman_active": true, "kinetic_energy": "Se 77%, La 22%", "motion": "stretches La–Se"}, {"frequency_cm-1": 132, "symmetry": "B2 (∥ b)", "relative_intensity": 72, "raman_active": true, "kinetic_energy": "Se 73%, La 22%", "motion": "stretches La–Se"}, {"frequency_cm-1": 133, "symmetry": "B2 (∥ b)", "relative_intensity": 0, "raman_active": true, "kinetic_energy": "Se 85%", "motion": "bends InSe₄ groups"}, {"frequency_cm-1": 133, "symmetry": "A2", "relative_intensity": null, "raman_active": true, "kinetic_energy": "Se 78%, La 22%", "motion": "stretches La–Se"}, {"frequency_cm-1": 134, "symmetry": "A1 (∥ c)", "relative_intensity": 3, "raman_active": true, "kinetic_energy": "Se 70%, La 25%", "motion": "stretches La–Se"}, {"frequency_cm-1": 135, "symmetry": "B1 (∥ a)", "relative_intensity": 8, "raman_active": true, "kinetic_energy": "Se 57%, La 43%", "motion": "stretches La–Se"}, {"frequency_cm-1": 136, "symmetry": "A1 (∥ c)", "relative_intensity": 12, "raman_active": true, "kinetic_energy": "Se 55%, La 41%", "motion": "stretches La–Se"}, {"frequency_cm-1": 138, "symmetry": "B2 (∥ b)", "relative_intensity": 1, "raman_active": true, "kinetic_energy": "Se 74%, La 22%", "motion": "turns InSe₄ groups"}, {"frequency_cm-1": 140, "symmetry": "A1 (∥ c)", "relative_intensity": 83, "raman_active": true, "kinetic_energy": "Se 71%, La 29%", "motion": "stretches La–Se"}, {"frequency_cm-1": 141, "symmetry": "A2", "relative_intensity": null, "raman_active": true, "kinetic_energy": "Se 58%, La 41%", "motion": "stretches La–Se"}, {"frequency_cm-1": 145, "symmetry": "B2 (∥ b)", "relative_intensity": 68, "raman_active": true, "kinetic_energy": "Se 53%, La 46%", "motion": "stretches La–Se"}, {"frequency_cm-1": 147, "symmetry": "B1 (∥ a)", "relative_intensity": 20, "raman_active": true, "kinetic_energy": "La 51%, Se 48%", "motion": "stretches La–Se"}, {"frequency_cm-1": 148, "symmetry": "A1 (∥ c)", "relative_intensity": 5, "raman_active": true, "kinetic_energy": "Se 64%, La 35%", "motion": "stretches La–Se"}, {"frequency_cm-1": 150, "symmetry": "A2", "relative_intensity": null, "raman_active": true, "kinetic_energy": "Se 68%, La 27%", "motion": "stretches La–Se"}, {"frequency_cm-1": 151, "symmetry": "B2 (∥ b)", "relative_intensity": 17, "raman_active": true, "kinetic_energy": "La 60%, Se 40%"}, {"frequency_cm-1": 153, "symmetry": "B2 (∥ b)", "relative_intensity": 49, "raman_active": true, "kinetic_energy": "Se 67%, La 33%", "motion": "stretches La–Se"}, {"frequency_cm-1": 157, "symmetry": "A1 (∥ c)", "relative_intensity": 100, "raman_active": true, "kinetic_energy": "Se 49%, La 48%", "motion": "stretches La–Se"}, {"frequency_cm-1": 158, "symmetry": "B1 (∥ a)", "relative_intensity": 97, "raman_active": true, "kinetic_energy": "Se 53%, La 43%", "motion": "stretches La–Se"}, {"frequency_cm-1": 165, "symmetry": "B2 (∥ b)", "relative_intensity": 16, "raman_active": true, "kinetic_energy": "Se 69%, La 24%", "motion": "stretches La–Se"}, {"frequency_cm-1": 172, "symmetry": "B1 (∥ a)", "relative_intensity": 16, "raman_active": true, "kinetic_energy": "Se 71%, La 19%", "motion": "stretches La–Se"}, {"frequency_cm-1": 182, "symmetry": "B2 (∥ b)", "relative_intensity": 4, "raman_active": true, "kinetic_energy": "Se 91%", "motion": "stretches In–Se"}, {"frequency_cm-1": 184, "symmetry": "A1 (∥ c)", "relative_intensity": 3, "raman_active": true, "kinetic_energy": "Se 94%", "motion": "stretches In–Se symmetrically"}, {"frequency_cm-1": 185, "symmetry": "A2", "relative_intensity": null, "raman_active": true, "kinetic_energy": "Se 87%", "motion": "stretches La–Se"}, {"frequency_cm-1": 189, "symmetry": "B2 (∥ b)", "relative_intensity": 26, "raman_active": true, "kinetic_energy": "Se 76%, In 21%", "motion": "stretches In–Se antisymmetrically"}, {"frequency_cm-1": 190, "symmetry": "A1 (∥ c)", "relative_intensity": 17, "raman_active": true, "kinetic_energy": "Se 62%, La 19%, In 19%"}, {"frequency_cm-1": 194, "symmetry": "B2 (∥ b)", "relative_intensity": 8, "raman_active": true, "kinetic_energy": "Se 80%", "motion": "stretches La–Se"}, {"frequency_cm-1": 199, "symmetry": "A1 (∥ c)", "relative_intensity": 23, "raman_active": true, "kinetic_energy": "Se 64%, La 19%, In 17%"}, {"frequency_cm-1": 202, "symmetry": "B1 (∥ a)", "relative_intensity": 52, "raman_active": true, "kinetic_energy": "Se 66%, In 26%", "motion": "stretches In–Se antisymmetrically"}, {"frequency_cm-1": 205, "symmetry": "A2", "relative_intensity": null, "raman_active": true, "kinetic_energy": "Se 62%, In 35%", "motion": "stretches In–Se antisymmetrically"}, {"frequency_cm-1": 221, "symmetry": "A1 (∥ c)", "relative_intensity": 38, "raman_active": true, "kinetic_energy": "Se 57%, In 43%", "motion": "stretches In–Se antisymmetrically"}, {"frequency_cm-1": 225, "symmetry": "B2 (∥ b)", "relative_intensity": 0, "raman_active": true, "kinetic_energy": "Se 56%, In 43%", "motion": "stretches In–Se antisymmetrically"}]}, "ground_state": {"method": "r²SCAN+rVV10", "program": "dft", "energy_above_hull_meV_per_atom": 29, "magnetic_order": "none"}, "notes_on_the_results": {"notes": ["The second strongest line, at 158 cm⁻¹, is 97% as strong as the strongest, so a small error could make them change places.", "The Born charges, as means over directions and each element's atoms, are 4.02 for La, 2.73 for In and −2.46 for Se. A line's dipole needn't follow from the mean Born charges, since their principal values run from −3.25 to −1.93 for Se.", "The remaining notes are on the crystal's structure and ground state.", "The crystal lies 29 meV per atom above another structure of this formula, one built by analogy with a form of Pr₃InSe₆, in space group Pnnm."]}, "run_times": {"this_property": ["r²SCAN+rVV10 finite-difference Γ-point phonons with their ground state (20 atoms, 32 k-points): 7.8 min on 16 vCPUs (Intel Xeon).", "r²SCAN DFPT permittivity and Born charges with their ground state (20 atoms, 32 k-points, further k-points of its own for the field's response): 53 s on 16 vCPUs (Intel Xeon).", "Together these used 2.3 vCPU-hours."]}}